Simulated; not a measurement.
{"property": "core-level binding energies and their shifts (XPS)", "surface": "bare Cu(111)", "species": "What this step leaves on the surface.", "step": "Dissociative adsorption, on bare Cu(111): RuCp₂ dissociates at its bond to Cp", "equation": "RuCp₂ → Ru(C₅H₅)* + C₅H₅*", "notation": "A star marks what is bound to the surface. Cp is cyclopentadienyl.", "molecules": ["RuCp₂, bis(cyclopentadienyl)ruthenium"], "structure_from": "r²SCAN+rVV10 in our DFT code relaxed it, after a search with a learned potential. In that functional the step's energy is -0.65 eV, where a negative one is downhill. That doesn't show that the step occurs, and the product may have lower forms.", "series": ["Core levels after a step on several surfaces: RuCp₂ dissociates at its bond to Cp, changing the surface", "Core levels after a step on bare Cu(111): M(C₅H₅)₂ dissociates at its bond to Cp, changing the central atom M"], "slab": "The slab was cut from the bulk crystal, with 4 atomic layers. The lowest 2 are held at the bulk's places. Here its cell has 64 Cu, Ru, 10 C and 10 H in all, on 0.88 nm², which makes 1.14 of the added species per nm².", "definition": "A binding energy is the energy that takes one electron out of that atom's core shell, with the other electrons relaxed and the nuclei held, as in the main line of an X-ray photoelectron spectrum (XPS). It counts from the Fermi level. For a shift from a gas, the clean face's work function is added. A shift is this line less the other, so that a positive one is a higher binding energy. Its initial-state part is the change in the depth of the shell's Kohn–Sham level without a hole, and its final-state part is the rest, which is negative where the hole is better screened. Satellites, multiplets and vibrations are left out.", "method": "Plane-wave PAW DFT in VASP 6.6.1, in r²SCAN, RPBE and PBEsol, all on that one structure, with a cutoff of 450 eV, real-space projectors, Gaussian smearing of 0.15 eV, a shifted 4×4 mesh, and the Coulomb kernel cut off across the vacuum. The PAW files are Cu, Ru, C and H. Each energy is the difference of two self-consistent total energies, with and without the hole (ΔSCF). The hole is spherical and has no spin, and the rest of the core is frozen. The runs have no spin. The electron goes to the Fermi level. Our own classical correction, for a charge and its mirror image with the calculated dipole, takes out the repulsion of the hole's periodic images. Charges are Bader's, from critic2, and count the hole's own. They're only a rough guide to a shift, since a hole makes its atom's basin swell, and the border between two atoms of one element moves easily. So a species' gain of Bader electrons overstates what the hole draws from the slab, most of all where its atom is bonded to the surface. A bond here is a distance within about 0.4 Å of the sum of two covalent radii.", "scale": "The calculation gives only differences, so each functional is made to match one measured line of each element, which no shift depends on: Ru 3d5/2 at 280 eV from the Fermi level in ruthenium (as given by the X-Ray Data Booklet); C 1s at 290.84 eV in CH4 gas (as given by Wang and Chong, 2025); Cu 2p3/2 at 932.7 eV from the Fermi level in copper (as given by the X-Ray Data Booklet).", "known_errors": "Our lab check was on faces of metals, clean and with atoms or small molecules. r²SCAN missed 19 measured shifts of the substrate's own top atoms by 0.07 eV on average, or 20% of their mean size (RPBE by 0.06 eV and PBEsol by 0.06 eV), and by 0.1 at most, and had the right sign in 15 of the 15 of 0.2 eV or more. It missed 34 binding energies by 0.20 eV on average, or 0.05% (RPBE by 0.26 eV and PBEsol by 0.27 eV), and by 0.7 at most. In a change of those from one species or surface to another it missed by 0.29 eV, or 23% of the changes' mean size. That met our own marks. It had no case like this one, with such a species on this sort of substrate, so these values' errors may be larger. A transition metal's own line in a compound is less sure: r²SCAN missed 6 measured shifts of Ti, Cr, Fe and Co between gases by 0.45 eV on average, or 18% (HSE06 by 0.30 eV). The scale of Ru is set in a metallic crystal, and carries over to other materials less well. On such scales r²SCAN's binding energies of gases were off from measurements by -0.1 to +0.1 eV for Sn, -1.2 to -0.3 eV for Ti, -1.1 to -0.3 eV for Cr, +0.3 to +0.4 eV for Fe and +0.2 to +0.9 eV for Co (at most 0.3%), and no other element was tested. A distance between such a line and another element's has that error too, and shifts between like compounds should be surer. On the molecules by which we chose the PAW files, r²SCAN's shifts differed on average from those of all-electron PySCF, whose whole core relaxes, by 0.34 eV for Ru (5%; 3 molecules; 0.07 eV in the final-state part alone), 0.05 eV for C (1%; 10 molecules; 0.03 eV in the final-state part alone) and 0.09 eV for Cu (16%; 3 molecules; 0.10 eV in the final-state part alone). In tests on Al, Cu or Ru, a line moved by 0.02 eV on average and 0.07 at most with the holes twice as far apart, at the same coverage (6 holes, in PBEsol); by 0.01 eV on average and 0.02 at most with a finer k-mesh (6 holes, in PBEsol); by 0.04 eV on average and 0.14 at most with a cutoff of 600 eV and exact projectors (6 holes, in r²SCAN). At the top of a tall species the holes' distance moved one by 0.11 eV. No thicker slab of a metal was tested. No shift of a surface species from a free molecule was checked against measurements, and such a one also has the error of the face's vacuum level. The lines are for this coverage, and include the field of the species in the other cells. In three PBEsol tests outside metals, a quarter of the coverage moved a line by 0.14 to 0.37 eV, or 14 to 27% of the species' change to the vacuum level. A line also depends on its structure: bonds 0.02 Å shorter moved one molecule's Hf 4f by 0.22 eV.", "substrate": {"about": "Its own lines are of a hole in a supercell of 64 atoms of the bulk crystal, at the slab's calculated lattice. The scales' crystals have lattices of their own, so even a pure metal's line can differ a little from the one that sets its scale.", "binding_energy_eV": {"Cu 2p3/2": {"r²SCAN": 932.8, "RPBE": 932.81, "PBEsol": 932.81}}, "clean_face's_work_function_eV": {"r²SCAN": 4.85, "RPBE": 4.61, "PBEsol": 4.92}, "work_function_with_the_species_in_r²SCAN_eV": 3.8}, "lines": [{"line": "Ru 3d5/2", "atom": "Ru1", "which_is": "Ru in C5H5Ru, bonded to 5 C, and to 4 Cu of the surface", "atoms_like_it_with_itself": 1, "bond_lengths_ang": {"C": [2.16, 2.16, 2.16, 2.16, 2.17], "surface Cu": [2.35, 2.52, 2.61, 3.05]}, "height_over_the_clean_face's_outermost_heavy_atom_ang": 1.9, "binding_energy_eV": {"r²SCAN": 279.41, "RPBE": 279.36, "PBEsol": 279.35}, "shifts": [{"from": "free RuCp2's Ru bonded to 10 C", "eV": {"r²SCAN": -1.51, "RPBE": -1.69, "PBEsol": -1.45}, "initial-state_part_in_r²SCAN_eV": 1.48, "final-state_part_in_r²SCAN_eV": -2.99}], "in_r²SCAN": {"bader_charge_without_and_with_the_hole_e": [0.25, -0.06], "species'_gain_of_bader_electrons_with_the_hole": 1.15, "correction_for_the_hole's_images_already_included_eV": 0.0}}, {"line": "C 1s", "atom": "C2", "which_is": "C in C5H5, bonded to H and 2 C, and to Cu of the surface", "atoms_like_it_with_itself": 4, "bond_lengths_ang": {"H": [1.08], "C": [1.42, 1.44], "surface Cu": [2.18]}, "height_over_the_clean_face's_outermost_heavy_atom_ang": 2.2, "binding_energy_eV": {"r²SCAN": 284.13, "RPBE": 284.13, "PBEsol": 284.19}, "shifts": [{"from": "free RuCp2's C bonded to H, 2 C and Ru", "eV": {"r²SCAN": -1.11, "RPBE": -1.28, "PBEsol": -1.11}, "initial-state_part_in_r²SCAN_eV": 1.28, "final-state_part_in_r²SCAN_eV": -2.39}], "in_r²SCAN": {"bader_charge_without_and_with_the_hole_e": [-0.16, -1.27], "species'_gain_of_bader_electrons_with_the_hole": 0.73, "range_of_the_like_atoms'_initial-state_shifts_from_this_one_eV": [-0.01, 0.18], "correction_for_the_hole's_images_already_included_eV": -0.01}}, {"line": "C 1s", "atom": "C3", "which_is": "C in C5H5Ru, bonded to H, 2 C and Ru", "atoms_like_it_with_itself": 5, "bond_lengths_ang": {"H": [1.08], "C": [1.43, 1.43], "Ru": [2.16]}, "height_over_the_clean_face's_outermost_heavy_atom_ang": 3.6, "binding_energy_eV": {"r²SCAN": 284.58, "RPBE": 284.55, "PBEsol": 284.6}, "shifts": [{"from": "free RuCp2's C bonded to H, 2 C and Ru", "eV": {"r²SCAN": -0.66, "RPBE": -0.86, "PBEsol": -0.7}, "initial-state_part_in_r²SCAN_eV": 1.55, "final-state_part_in_r²SCAN_eV": -2.21}], "in_r²SCAN": {"bader_charge_without_and_with_the_hole_e": [-0.11, -1.22], "species'_gain_of_bader_electrons_with_the_hole": 0.91, "range_of_the_like_atoms'_initial-state_shifts_from_this_one_eV": [-0.02, 0.03], "correction_for_the_hole's_images_already_included_eV": -0.02}}, {"line": "C 1s", "atom": "C4", "which_is": "C in C5H5, bonded to H and 2 C", "atoms_like_it_with_itself": 1, "bond_lengths_ang": {"H": [1.09], "C": [1.42, 1.42]}, "height_over_the_clean_face's_outermost_heavy_atom_ang": 2.2, "binding_energy_eV": {"r²SCAN": 284.24, "RPBE": 284.22, "PBEsol": 284.29}, "shifts": [{"from": "free RuCp2's C bonded to H, 2 C and Ru", "eV": {"r²SCAN": -0.99, "RPBE": -1.19, "PBEsol": -1.01}, "initial-state_part_in_r²SCAN_eV": 1.53, "final-state_part_in_r²SCAN_eV": -2.52}], "in_r²SCAN": {"bader_charge_without_and_with_the_hole_e": [-0.18, -1.23], "species'_gain_of_bader_electrons_with_the_hole": 0.73, "correction_for_the_hole's_images_already_included_eV": 0.0}}, {"line": "Cu 2p3/2", "atom": "Cu5", "which_is": "surface Cu bonded to 9 Cu, and to 2 C of the species", "atoms_like_it_with_itself": 1, "bond_lengths_ang": {"Cu": "2.50 to 2.62", "species C": [2.3, 2.36]}, "height_over_the_clean_face's_outermost_heavy_atom_ang": 0.1, "binding_energy_eV": {"r²SCAN": 932.73, "RPBE": 932.72, "PBEsol": 932.73}, "shifts": [{"from": "the substrate's own line", "eV": {"r²SCAN": -0.07, "RPBE": -0.09, "PBEsol": -0.08}, "initial-state_part_in_r²SCAN_eV": -0.17, "final-state_part_in_r²SCAN_eV": 0.1}], "in_r²SCAN": {"bader_charge_without_and_with_the_hole_e": [0.11, 0.61], "correction_for_the_hole's_images_already_included_eV": 0.0}}, {"line": "Cu 2p3/2", "atom": "Cu6", "which_is": "surface Cu bonded to 9 Cu, and to Ru of the species", "atoms_like_it_with_itself": 3, "bond_lengths_ang": {"Cu": "2.47 to 2.59", "species Ru": [2.61]}, "height_over_the_clean_face's_outermost_heavy_atom_ang": 0.1, "binding_energy_eV": {"r²SCAN": 932.51, "RPBE": 932.53, "PBEsol": 932.53}, "shifts": [{"from": "the substrate's own line", "eV": {"r²SCAN": -0.29, "RPBE": -0.28, "PBEsol": -0.28}, "initial-state_part_in_r²SCAN_eV": -0.24, "final-state_part_in_r²SCAN_eV": -0.05}], "in_r²SCAN": {"bader_charge_without_and_with_the_hole_e": [-0.03, 0.47], "range_of_the_like_atoms'_initial-state_shifts_from_this_one_eV": [-0.22, 0.11], "correction_for_the_hole's_images_already_included_eV": 0.0}}, {"line": "Cu 2p3/2", "atom": "Cu7", "which_is": "surface Cu bonded to 9 Cu, and to Ru of the species", "atoms_like_it_with_itself": 1, "bond_lengths_ang": {"Cu": "2.38 to 2.66", "species Ru": [2.35]}, "height_over_the_clean_face's_outermost_heavy_atom_ang": -0.2, "binding_energy_eV": {"r²SCAN": 932.87, "RPBE": 932.88, "PBEsol": 932.88}, "shifts": [{"from": "the substrate's own line", "eV": {"r²SCAN": 0.06, "RPBE": 0.07, "PBEsol": 0.07}, "initial-state_part_in_r²SCAN_eV": 0.35, "final-state_part_in_r²SCAN_eV": -0.29}], "in_r²SCAN": {"bader_charge_without_and_with_the_hole_e": [-0.15, 0.33], "correction_for_the_hole's_images_already_included_eV": 0.0}}, {"line": "Cu 2p3/2", "atom": "Cu8", "which_is": "surface Cu bonded to 9 Cu, and to C of the species", "atoms_like_it_with_itself": 2, "bond_lengths_ang": {"Cu": "2.49 to 2.63", "species C": [2.18]}, "height_over_the_clean_face's_outermost_heavy_atom_ang": 0.1, "binding_energy_eV": {"r²SCAN": 932.77, "RPBE": 932.77, "PBEsol": 932.78}, "shifts": [{"from": "the substrate's own line", "eV": {"r²SCAN": -0.03, "RPBE": -0.04, "PBEsol": -0.03}, "initial-state_part_in_r²SCAN_eV": -0.1, "final-state_part_in_r²SCAN_eV": 0.07}], "in_r²SCAN": {"bader_charge_without_and_with_the_hole_e": [0.12, 0.61], "correction_for_the_hole's_images_already_included_eV": 0.0}}], "agreement_of_the_functionals": {"shifts_whose_sign_they_agree_on": 5, "shifts_whose_sign_they_disagree_on": 0, "other_shifts_within_0.1_eV_of_zero_in_one_or_more": 3, "their_mean_span": "0.11 eV, or 18% of the shifts' mean size"}, "clean_face's_top_atoms'_binding_energies_in_r²SCAN_eV": ["Cu bonded to 9 Cu, 0.0 Å deep: 932.48", "Cu bonded to 12 Cu, 2.0 Å deep: 932.77"], "structure": {"about": "In Å, with z along the outward normal. The atoms with lines are numbered, and the rest of the species and the slab's nearest atoms follow.", "cell_ang": [[10.07, 0.0, 0.0], [-5.035, 8.721, 0.0], [0.0, 0.0, 21.0]], "atoms": ["Ru1 0.00 0.00 0.00", "C2 4.92 -2.04 0.32", "C3 -1.00 0.94 1.67", "C4 3.63 -2.65 0.30", "Cu5 5.99 -4.05 -1.79", "Cu6 -0.34 -1.82 -1.83", "Cu7 1.02 0.38 -2.09", "Cu8 4.70 -1.77 -1.83", "C 5.89 -3.10 0.37", "C 5.21 -4.33 0.36", "C 3.80 -4.06 0.31", "H 5.11 -1.00 0.56", "H 6.95 -2.97 0.56", "H 5.64 -5.31 0.55", "H 3.01 -4.77 0.55", "H 2.69 -2.12 0.43", "C -0.57 -1.34 1.60", "C -1.58 -0.35 1.43", "C 0.38 0.74 2.00", "C 0.64 -0.67 1.96", "H -0.69 -2.41 1.48", "H -2.61 -0.53 1.16", "H -1.51 1.88 1.62", "H 1.10 1.51 2.23", "H 1.59 -1.14 2.16", "Cu 3.40 -4.05 -1.83", "Cu 2.14 -1.80 -1.84", "Cu 2.21 1.09 -4.01", "Cu 0.93 -1.13 -3.97", "Cu -0.34 1.08 -3.97", "Cu 3.45 0.39 -1.91", "Cu 2.22 2.51 -1.89", "Cu -0.33 2.43 -1.82", "Cu 5.95 0.38 -1.94", "Cu -2.83 -1.83 -1.92", "Cu 8.50 -4.02 -1.92", "Cu 3.45 -1.11 -3.91", "Cu -1.64 0.34 -1.89", "Cu 0.89 -4.02 -1.92", "Cu 5.95 -1.12 -3.92", "Cu 5.95 -5.46 -3.89", "Cu 4.70 -3.29 -3.86", "Cu -1.59 -1.11 -3.93", "Cu 7.20 -3.30 -3.91", "Cu -0.34 -3.28 -3.94", "Cu 7.19 2.51 -1.92", "Cu 4.71 1.08 -3.95", "Cu 8.48 -5.46 -3.94", "Cu 8.49 3.26 -3.90"]}, "run_times": ["the ground state of a slab in VASP, in PBEsol and then RPBE and then r²SCAN (85 atoms): 2,464 s on 16 vCPUs (AMD EPYC).", "a core hole of a slab in VASP, in PBEsol and then RPBE and then r²SCAN, 8 runs (85 atoms): 1,413 to 3,132 s each on 16 vCPUs (AMD EPYC, Intel Xeon)."]}